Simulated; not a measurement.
{"material": "Pm-3m MgAg(111) on R-3m Ti₅Al₂C₃(0001)", "family": "joints between two conductors", "design": {"substrate": "Ti5Al2C3", "film": "MgAg", "fit": 1}, "method": "One abrupt interface between two stoichiometric slabs in vacuum, at 0 K, with the film strained to the substrate. Indices are on the axes of each space group's standard setting. Each crystal was relaxed beforehand in r²SCAN+rVV10 in VASP. The learned potential PET-MAD ranked its faces and endings, and with D3 chose the arrangement, and but for magnetic metals and some other magnets set the film's thinning and inner displacements and each slab's far face, which DFT holds as they are. r²SCAN+rVV10 in our DFT code (PAW, 480 eV, dipole correction) relaxed up to 6 Å on each side of the interface, and the same atoms of each slab alone, for up to three pairs of endings. The values are those of the pair with the highest work of separation less the cost of its two cuts, which is the potential's less what the bare slabs gain in DFT.", "check_against_measurements": {"summary": "The works were compared with published values for 30 pairs. The 6 pairs of solid elements, whose values rest on estimated surface energies, were 0.27 J/m² off (root mean square), but the 24 of a metal on a carbide, nitride or boride, mostly measured as liquid drops and then raised by 28% (the median by which the solid metals' calculated surface energies exceed their liquids' measured surface tensions), were 1.3 J/m² too high on average, and their differences hardly beat predicting none (1.15 against 1.26 J/m²). The work functions of 41 faces, nearly all of elements, were 0.31 eV off, and 0.11 eV too low on average. Works between other compounds, and the distance, are unchecked. About a fifth of the library was added after this comparison: most of its magnets, ordered alloys and semimetals, every crystal of over 24 atoms, and those with Pr, Nd or a noble gas.", "properties": {"work of separation": {"bar": "missed, with an error in a change of 1.18 J/m², against a bar of 0.45 and 1.44 for predicting no change", "least_change_taken_as_resolved": "1.45 J/m²"}, "contact potential": {"bar": "missed, with an error in a change of 0.41 eV, against a bar of 0.30 and 0.82 for predicting no change", "least_change_taken_as_resolved": "0.45 eV"}}}, "warnings": ["Nothing tests how far the two crystals would react in time, or whether this interface could be grown. Other faces, endings or oxygen contents can give very different values."], "caution": "Some of these results are doubtful; see the notes after them.", "substrate": {"formula": "Ti5Al2C3", "space_group": "R-3m", "lattice_lengths_A": [3.061, 3.061, 48.44], "face": "(0001)", "cells_in_the_ending": 1, "outer_planes_before_relaxing": "Ti, C at 1.1 Å, Ti at 2.4 Å", "on_the_relaxed_bare_face": "each element's outermost atom lies at a depth of 0.0 Å for Ti, 1.0 Å for C and 7.0 Å for Al", "bare_work_function_eV": 4.82}, "film": {"formula": "MgAg", "space_group": "Pm-3m", "lattice_lengths_A": [3.286, 3.286, 3.286], "face": "(111)", "cells_in_the_ending": 1, "outer_planes_before_relaxing": "Ag, Mg at 0.9 Å, Ag at 1.9 Å, Mg at 2.8 Å", "on_the_relaxed_bare_face": "each element's outermost atom lies at a depth of 0.0 Å for Ag and 0.6 Å for Mg", "note": "The lattice lengths are the unstrained crystal's, and the bare levels the strained film's.", "bare_work_function_eV": 3.93}, "fit": "3 cells of MgAg(111) on 7 of Ti₅Al₂C₃(0001), with [1-21] along [41-50], in 56.8 Å² and 112 atoms; the film is strained by +0.6% and +0.6% in the plane and −0.1% along its normal", "values": {"work_of_separation_J_per_m2": 2.92, "shortest_distance_across_A": 2.75, "contact_potential_eV": -0.9}, "standard_errors": {}, "definitions": {"work_of_separation_J_per_m2": "The energy to part the interface into two relaxed slabs, with the film still strained.", "shortest_distance_across_A": "The shortest distance between an atom of the substrate and one of the film.", "contact_potential_eV": "The film's work function less the substrate's, on the bare faces that join."}, "search": ["the learned potential PET-MAD, with D3's dispersion, relaxed 96 placings of 6 pairs of endings, and has a work of separation of 3.28 J/m² for this one", "Ti₅Al₂C₃ ends, before relaxing and in one cell of its face, in Ti, C at 1.1 Å, Ti at 2.4 Å", "MgAg ends, before relaxing and in one cell of its face, in Ag, Mg at 0.9 Å, Ag at 1.9 Å, Mg at 2.8 Å"], "other_endings": ["in the same DFT with MgAg ending in Mg, Ag at 0.9 Å, Mg at 1.9 Å, Ag at 2.8 Å, which ranks 0.28 J/m² behind: contact potential −1.37 eV and work of separation 2.63 J/m², with a bare work function of 3.46 eV for MgAg and Mg–Ti nearest across (its joined cell's furthest atom, of Ag, moved 0.77 Å)", "in the same DFT with Ti₅Al₂C₃ ending in Al, Ti at 2.3 Å, which ranks 0.77 J/m² behind: contact potential −0.37 eV and work of separation 2.15 J/m², with a bare work function of 4.30 eV for Ti₅Al₂C₃ and Ag–Al nearest across (its joined cell's furthest atom, of Ag, moved 1.62 Å; less sure, for a rearranged joined cell)"], "bonding": "shortest distance across 2.75 Å (Ag–Ti, the film's atom first); contacts within 1.17 times their covalent radii and 0.7 Å of both atoms' shortest: Ag–Ti 21.1 per nm² at 2.75–3.07 Å, Mg–Ti 15.8 per nm² at 3.06–3.37 Å", "structure": {"cell_A": [[-1.53, 7.953, 0.0], [-6.122, -5.302, 0.0], [0.0, 0.0, 43.2]], "symbols": "Al Ti C Ti Al Ti C Ti C Ti Al Ti C Ti Al Ti C Ti C Ti Al Ti C Ti Al Ti C Ti C Ti Al Ti C Ti Al Ti C Ti C Ti Al Ti C Ti Al Ti C Ti C Ti Al Ti C Ti Al Ti C Ti C Ti Al Ti C Ti Al Ti C Ti C Ti Mg Ag Mg Ag Mg Ag Mg Ag Mg Ag Mg Ag Mg Ag Mg Ag Mg Ag Mg Ag Mg Ag Mg Ag Mg Ag Mg Ag Mg Ag Mg Ag Mg Ag Mg Ag Mg Ag Mg Ag Mg Ag", "substrate_atoms": 70, "positions_from_the_learned_potential_A": [[-3.06, -1.77, 7.61], [-4.59, -2.65, 9.84], [-4.59, -0.88, 11.0], [-3.06, -1.77, 12.15], [-4.59, -2.65, 14.4], [-3.06, -1.77, 16.68], [-4.59, -0.88, 17.75], [-4.59, -2.64, 19.05], [-3.07, -1.76, 20.35], [-4.6, -0.88, 21.46], [-4.59, 0.88, 7.61], [-6.12, -0.0, 9.84], [-6.12, 1.77, 11.0], [-4.59, 0.88, 12.15], [-6.12, 0.0, 14.4], [-4.59, 0.88, 16.68], [-6.12, 1.76, 17.75], [-6.12, -0.0, 19.05], [-4.6, 0.87, 20.35], [-6.14, 1.77, 21.4], [-1.52, 0.88, 7.61], [-3.06, -0.0, 9.84], [-3.06, 1.77, 11.0], [-1.53, 0.88, 12.15], [-3.06, 0.0, 14.4], [-1.53, 0.88, 16.68], [-3.06, 1.77, 17.75], [-3.07, -0.0, 19.05], [-1.53, 0.89, 20.33], [-3.06, 1.77, 21.36], [-3.06, 3.53, 7.61], [-4.59, 2.65, 9.84], [-4.59, 4.42, 11.0], [-3.06, 3.53, 12.15], [-4.59, 2.65, 14.4], [-3.06, 3.53, 16.68], [-4.59, 4.42, 17.75], [-4.6, 2.65, 19.03], [-3.06, 3.53, 20.32], [-4.59, 4.42, 21.37], [-6.12, 3.53, 7.61], [-7.65, 2.65, 9.84], [-6.12, -3.54, 11.0], [-6.12, 3.53, 12.15], [-7.65, 2.65, 14.4], [-6.12, 3.53, 16.68], [-6.12, -3.53, 17.75], [-0.0, 0.0, 19.04], [-6.12, 3.53, 20.33], [-6.11, -3.54, 21.4], [-6.12, -1.77, 7.61], [-1.53, 2.65, 9.84], [-1.53, 4.42, 11.0], [-6.12, -1.77, 12.15], [-1.53, 2.65, 14.4], [-6.12, -1.77, 16.68], [-1.53, 4.42, 17.75], [-1.52, 2.65, 19.03], [-6.11, -1.77, 20.35], [-1.54, 4.42, 21.37], [-1.52, 6.18, 7.61], [-3.06, 5.3, 9.84], [-1.53, -0.88, 11.0], [-1.53, 6.18, 12.15], [-3.06, 5.3, 14.4], [-1.53, 6.19, 16.68], [-1.53, -0.88, 17.75], [-3.07, 5.31, 19.04], [-1.54, 6.19, 20.33], [-1.53, -0.87, 21.4], [-1.03, 5.3, 35.59], [-5.11, 1.76, 34.63], [-1.54, 7.95, 33.81], [-1.02, 5.3, 32.81], [-5.1, 1.77, 31.86], [-0.0, 0.0, 30.95], [-1.02, 5.3, 30.01], [-5.1, 1.77, 29.07], [-1.53, 7.95, 28.09], [-7.11, -0.11, 27.1], [-5.27, 1.85, 26.23], [-1.53, 7.95, 23.87], [-6.5, 0.02, 24.01], [-4.66, 2.5, 23.61], [-2.56, 0.88, 35.59], [-0.51, 2.64, 34.63], [-3.07, 3.53, 33.81], [-2.55, 0.88, 32.81], [-0.51, 2.65, 31.86], [-3.06, 3.53, 30.95], [-2.55, 0.88, 30.01], [-0.51, 2.65, 29.07], [-3.06, 3.53, 28.24], [-2.67, 0.91, 27.11], [-0.5, 2.46, 26.23], [-3.06, 3.54, 25.6], [-2.87, 0.3, 24.0], [-1.37, 2.66, 23.61], [-4.09, -3.54, 35.59], [-3.58, 6.18, 34.63], [-4.6, -0.89, 33.81], [-4.08, -3.54, 32.81], [-2.04, -1.77, 31.86], [-4.59, -0.88, 30.95], [-4.08, -3.54, 30.01], [-2.04, -1.77, 29.07], [-4.59, -0.89, 28.29], [-4.01, -3.45, 27.11], [-3.42, 6.29, 26.23], [-4.59, -0.89, 25.7], [-4.43, -2.98, 24.01], [-3.16, 5.44, 23.61]], "relaxed_positions_A": [[-3.06, -1.77, 7.61], [-4.59, -2.65, 9.84], [-4.59, -0.88, 11.0], [-3.06, -1.77, 12.15], [-4.59, -2.65, 14.4], [-3.06, -1.77, 16.68], [-4.59, -0.89, 17.76], [-4.59, -2.65, 19.04], [-3.07, -1.77, 20.35], [-4.59, -0.9, 21.45], [-4.59, 0.88, 7.61], [-6.12, -0.0, 9.84], [-6.12, 1.77, 11.0], [-4.59, 0.88, 12.15], [-6.12, 0.0, 14.4], [-4.59, 0.88, 16.68], [-6.12, 1.76, 17.75], [-6.12, -0.01, 19.04], [-4.59, 0.87, 20.35], [-6.12, 1.75, 21.4], [-1.52, 0.88, 7.61], [-3.06, -0.0, 9.84], [-3.06, 1.77, 11.0], [-1.53, 0.88, 12.15], [-3.06, 0.0, 14.4], [-1.53, 0.88, 16.68], [-3.06, 1.76, 17.76], [-3.07, -0.01, 19.04], [-1.53, 0.88, 20.34], [-3.06, 1.76, 21.38], [-3.06, 3.53, 7.61], [-4.59, 2.65, 9.84], [-4.59, 4.42, 11.0], [-3.06, 3.53, 12.15], [-4.59, 2.65, 14.4], [-3.06, 3.53, 16.68], [-4.59, 4.41, 17.76], [-4.6, 2.64, 19.03], [-3.06, 3.53, 20.33], [-4.59, 4.4, 21.38], [-6.12, 3.53, 7.61], [-7.65, 2.65, 9.84], [-6.12, -3.54, 11.0], [-6.12, 3.53, 12.15], [-7.65, 2.65, 14.4], [-6.12, 3.53, 16.68], [-6.12, -3.54, 17.75], [0.0, -0.01, 19.04], [-6.12, 3.52, 20.34], [-6.12, -3.55, 21.4], [-6.12, -1.77, 7.61], [-1.53, 2.65, 9.84], [-1.53, 4.42, 11.0], [-6.12, -1.77, 12.15], [-1.53, 2.65, 14.4], [-6.12, -1.77, 16.68], [-1.53, 4.41, 17.76], [-1.53, 2.64, 19.03], [-6.11, -1.77, 20.35], [-1.54, 4.41, 21.38], [-1.52, 6.18, 7.61], [-3.06, 5.3, 9.84], [-1.53, -0.88, 11.0], [-1.53, 6.18, 12.15], [-3.06, 5.3, 14.4], [-1.53, 6.19, 16.68], [-1.53, -0.89, 17.75], [-3.07, 5.3, 19.03], [-1.54, 6.18, 20.34], [-1.53, -0.89, 21.4], [-1.06, 5.3, 35.71], [-5.14, 1.77, 34.76], [-1.56, 7.96, 33.94], [-1.05, 5.31, 32.94], [-5.13, 1.77, 31.99], [-0.03, 0.01, 31.08], [-1.05, 5.31, 30.14], [-5.13, 1.77, 29.19], [-1.54, 7.96, 28.19], [-7.12, -0.11, 27.18], [-5.3, 1.88, 26.29], [-1.51, 7.96, 23.89], [-6.49, 0.03, 24.07], [-4.66, 2.48, 23.62], [-2.59, 0.89, 35.71], [-0.54, 2.65, 34.76], [-3.09, 3.54, 33.94], [-2.58, 0.89, 32.94], [-0.54, 2.66, 31.99], [-3.09, 3.54, 31.08], [-2.58, 0.89, 30.14], [-0.54, 2.66, 29.19], [-3.08, 3.54, 28.31], [-2.69, 0.92, 27.16], [-0.5, 2.45, 26.3], [-3.06, 3.54, 25.64], [-2.83, 0.3, 24.07], [-1.34, 2.68, 23.63], [-4.12, -3.53, 35.71], [-3.6, 6.19, 34.76], [-4.63, -0.88, 33.94], [-4.11, -3.53, 32.94], [-2.07, -1.76, 31.99], [-4.62, -0.87, 31.08], [-4.11, -3.53, 30.14], [-2.07, -1.76, 29.19], [-4.61, -0.88, 28.38], [-3.99, -3.45, 27.19], [-3.41, 6.29, 26.3], [-4.6, -0.88, 25.79], [-4.41, -2.97, 24.07], [-3.14, 5.46, 23.63]], "largest_force_eV_per_A": 0.015}, "notes_on_the_results": {"warnings": ["The joined cell has rearranged, moving an atom of Ag in MgAg by 1.5 Å, and another search could end elsewhere."]}, "run_times": ["structure search with the learned potential PET-MAD and D3 (112 atoms): 191 s on 16 vCPUs (Intel Xeon).", "r²SCAN+rVV10 relaxation of a slab in our DFT code, 7 runs (42 to 112 atoms): 70 to 264 s each on 16 vCPUs (Intel Xeon).", "r²SCAN+rVV10 single point of a slab in our DFT code, 7 runs (42 to 112 atoms): 91 to 608 s each on 16 vCPUs (Intel Xeon)."]}